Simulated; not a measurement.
{"formula": "Cs2MgSn3Se8", "space_group": "P2_12_12_1", "property": "the gap and the moments in a hybrid functional", "method": {"name": "a hybrid functional, starting from the crystal as relaxed in r²SCAN+rVV10", "program": "dft", "settings": {"hybrid": "r2SCANh"}, "run_in": "r²SCANh", "as_run": ["The DFT code calculated the crystal as relaxed in r²SCAN+rVV10, with no atom moved, in r²SCANh, which has 10% exact exchange at every range, with the rest of exchange and correlation from r²SCAN."], "in_general": "Bands and any moments are made self-consistent in the hybrid from the ground state's magnetic order, with atoms held and without spin–orbit coupling. The less a crystal screens, the more exact exchange it needs. In our tests against 125 nonmagnetic solids' measured gaps, HSE06 was mostly nearer where PBE0 gave under 5 eV, which averaged 0.5 too wide. PBE0 was nearer above. Beyond 6.5 eV both fell short. The DFT code gives the levels and the moments, and our own scripts find the band edges among them."}, "notes": ["The DFT code calculated the crystal as relaxed in r²SCAN+rVV10, with no atom moved, in r²SCANh, which has 10% exact exchange at every range, with the rest of exchange and correlation from r²SCAN."], "structure": {"cell": {"a": 7.93, "b": 12.675, "c": 18.502}, "sites": [["Cs", "4a", 0.2426, 0.1835, 0.1545], ["Cs", "4a", 0.2483, 0.8753, 0.0524], ["Mg", "4a", 0.0171, 0.998, 0.3459], ["Sn", "4a", 0.0043, 0.4822, 0.6525], ["Sn", "4a", 0.232, 0.4289, 0.9848], ["Sn", "4a", 0.2392, 0.4443, 0.3209], ["Se", "4a", 0.0104, 0.1166, 0.9529], ["Se", "4a", 0.0144, 0.1114, 0.739], ["Se", "4a", 0.0268, 0.8791, 0.2329], ["Se", "4a", 0.035, 0.8737, 0.4564], ["Se", "4a", 0.2338, 0.6254, 0.1571], ["Se", "4a", 0.2379, 0.6258, 0.9519], ["Se", "4a", 0.2466, 0.8637, 0.85], ["Se", "4a", 0.2483, 0.6416, 0.3548]], "relaxed_in": "r²SCAN+rVV10", "starting_structure": "a measured one from the Crystallography Open Database"}, "values": {"band_gap_by_r²SCANh_in_eV": 2.21}, "notes_on_the_results": {"notes": ["Band gap (r²SCANh): 2.21 eV, direct, at Γ. r²SCAN+rVV10's own gap is 1.65 eV, and direct."]}, "run_times": {"this_calculation": ["r²SCANh single point with band energies (56 atoms, 4 k-points, bands at 1 k-point): 2.0 min on 32 vCPUs (AMD EPYC)."]}}